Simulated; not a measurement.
{"formula": "SrCa5Mg4", "space_group": "P4/mmm", "property": "plasma frequency and Fermi velocity", "method": {"name": "r²SCAN", "program": "The DFT code and BoltzTraP2 26.3.1", "known_error": "In our tests on 28 metals, its plasma frequencies missed the measured ones by 13% in the median and were mostly too high, most of all in the magnets Fe and FeSn, at 1.7 and 2.6 times the measured."}, "notes": ["BoltzTraP2 interpolated the bands from 7293 irreducible k-points. The sums over the Fermi surface are at 300 K, without spin–orbit coupling. The plasma frequency is Drude's, unscreened. All electrons are taken to have one mean free path λ, which isn't calculated. Correlations that make electrons heavier are left out."], "structure": {"cell": {"a": 3.992, "c": 21.924}, "sites": [["Sr", "1a", 0, 0, 0], ["Ca", "1d", 0.5, 0.5, 0.5], ["Ca", "2h", 0.5, 0.5, 0.1397], ["Ca", "2h", 0.5, 0.5, 0.32], ["Mg", "2g", 0, 0, 0.2301], ["Mg", "2g", 0, 0, 0.4109]], "relaxed_in": "r²SCAN", "starting_structure": "a calculated one from the Alexandria database"}, "values": {"plasma_frequency_eV": 4.43, "rms_fermi_velocity_1e5_m_per_s": 5.39, "resistivity_times_mean_free_path_1e-16_ohm_m2": 14.8, "lowest_plasma_frequency_eV": 3.95, "highest_plasma_frequency_eV": 4.65, "resistivity_times_mean_free_path_along_best_axis_1e-16_ohm_m2": 14.1, "resistivity_times_mean_free_path_along_worst_axis_1e-16_ohm_m2": 16.4}, "ground_state": {"method": "r²SCAN", "program": "dft", "energy_above_hull_meV_per_atom": 25, "magnetic_order": "none"}, "notes_on_the_results": {"notes": ["The plasma frequency is 4.65 eV in the ab plane and 3.95 along c, with a root mean square of 4.43. On their own k-mesh, these sums have 0.90 states per eV and atom at the Fermi level.", "The resistivity times λ is 14.1 × 10⁻¹⁶ Ω m² in the ab plane and 16.4 along c, with a harmonic mean of 14.8."]}, "run_times": {"this_property": ["r²SCAN single point with band energies (10 atoms, 128 k-points, bands at 40 k-points): 21 s on 4 vCPUs (AMD EPYC).", "r²SCAN single point with band energies, 16 runs (10 atoms, 128 k-points): from 11 s (bands at 162 k-points) to 61 s (bands at 1,823 k-points) on 16 vCPUs (AMD EPYC), summing to 7.8 min.", "BoltzTraP2, band interpolation and Boltzmann transport, 6 runs (10 atoms, 12 bands): from 9 s (40 irreducible k-points) to 1.7 min (2,700 irreducible k-points) on 4 vCPUs (AMD EPYC), summing to 2.8 min.", "BoltzTraP2, band interpolation and Boltzmann transport (10 atoms, 12 bands, 7,293 irreducible k-points): 5.2 min on 32 vCPUs (AMD EPYC).", "Together these used 5.1 vCPU-hours."]}}